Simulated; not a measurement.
{"formula": "Ba2EuI6", "space_group": "P-62m", "property": "orbital make-up of the electronic states", "method": {"name": "r²SCAN+rVV10, with Löwdin's projections of the states", "program": "our DFT code", "known_error": "In our tests on 61 crystals, our DFT code and VASP agreed within 0.05 eV on a centre and 1 point on a share nine times in ten, but another choice of orbitals often changes a share by 10 to 60% of itself, and typically moves a centre by 0.1 eV, or by 0.3 for an early metal's d and 0.7 for a metal's p."}, "notes": ["Our DFT code projects the states on free atoms' orbitals, made orthogonal by Löwdin's method, and our own script averages over energy, so counts and shares are approximate.", "A shell's centre is the mean energy of the middle 80% of its filled states, over all its element's atoms, and its marks are the means around their 10% and 90% points. Its count includes its share of the bonds, so a formally empty shell has one too.", "Energies are from the valence-band top, and states are counted down to −12 eV, or −17 for Ba 5p, Eu 5d and I 5p. A shell may have gaps between its marks, so its centre is a mean and needn't be a level. Weight in a distant band can pull a mark far out, and the centre too.", "The shares of the highest filled and the lowest empty state are means over any states that are degenerate with them. Those within 0.3 eV can differ, since a flatter band nearby can outweigh that state.", "The rest of the states lies in shells that aren't named, such as most elements' outer s, or in no orbital, as between the atoms. Most metals' empty p shells aren't projected on, so their neighbours' counts and shares take in part of that weight.", "The empty d shell of Ba is projected on for the shares, and not for the counts.", "The d shells of Ba and Eu are wide enough to take in part of the neighbours' states, so their weight in the filled states can be too high.", "These states are calculated without spin–orbit coupling, which would split Ba 5p, Eu 4f and I 5p.", "The remaining notes are on the crystal's structure and ground state.", "r²SCAN can make the volume of a compound of divalent Eu 5% too small.", "r²SCAN puts europium's filled 4f states too high, so the real gap may be much wider than r²SCAN's.", "With spin–orbit coupling a gap in r²SCAN+rVV10 is usually too narrow, so it needn't be nearer the real one than the gap without.", "r²SCAN+rVV10 can choose the wrong magnetic order, or give one to a crystal that really has none."], "caution": "The crystal's structure or ground state is in some doubt; see the notes after the results.", "values": {"filled_shells": {"Ba 5p": {"electrons_per_atom": 6.0, "centre_eV": -14.77, "lower_mark_eV": -15.0, "upper_mark_eV": -13.9}, "Eu 5d": {"electrons_per_atom": 1.3, "centre_eV": null, "lower_mark_eV": null, "upper_mark_eV": -2.7}, "Eu 4f": {"electrons_per_atom": 7.0, "centre_eV": -0.04, "lower_mark_eV": -0.1, "upper_mark_eV": 0.0}, "I 5p": {"electrons_per_atom": 5.6, "centre_eV": -3.68, "lower_mark_eV": -4.9, "upper_mark_eV": -2.6}}, "shares_within_0.3_eV_of_the_valence_band_top_percent": {"Eu 4f": 99, "I 5p": 1}, "shares_within_0.3_eV_of_the_conduction_band_bottom_percent": {"Ba 5d": 71, "Eu 5d": 11, "I 5p": 2, "the rest": 16}, "shares_of_the_highest_filled_state_percent": {"Eu 4f": 97, "I 5p": 2}, "shares_of_the_lowest_empty_state_percent": {"Ba 5d": 68, "Eu 5d": 13, "Eu 4f": 1, "the rest": 18}, "other_spins_edge_below_the_valence_band_top_eV": 2.25, "other_spins_edge_above_the_conduction_band_bottom_eV": 0.07, "top_and_bottom_have_opposite_spins": false}, "structure": {"cell": {"a": 9.116, "c": 4.914}, "sites": [["Ba", "2c", "1/3", "2/3", 0], ["Eu", "1b", 0, 0, 0.5], ["I", "3f", 0.2491, 0, 0], ["I", "3g", 0.5947, 0, 0.5]], "relaxed_in": "r²SCAN+rVV10", "starting_structure": "a calculated one from the Alexandria database"}, "ground_state": {"method": "r²SCAN+rVV10", "program": "our DFT code", "energy_above_hull_meV_per_atom": 0, "magnetic_order": "ferromagnetic", "kind_of_order_is_decided_in_this_method": false}, "notes_on_the_results": {"notes": ["Part of Eu 5d lies far down, among the s bands, which pull its lower mark down to −13.7 eV, and can pull its centre too, which comes out at −5.71 eV, so neither is given as a value.", "The highest energy at which Ba 5p holds most of the states is −14.63 eV, and the next band begins 0.25 eV above that.", "The remaining notes are on the crystal's structure and ground state.", "Learned potentials relaxed some other structures of this formula and put them higher, and DFT didn't calculate them, so one may still be lower.", "The magnetic order is undecided, since the lowest states are too close to rank with confidence."]}, "run_times": {"this_property": ["Our DFT code, r²SCAN+rVV10 single point with density of states, 2 runs (9 atoms, 96 k-points, 539-point k-mesh for the density of states, spin-polarised): 60 to 85 s each on 16 vCPUs (Intel Xeon).", "Of these, the runs added for the analysis of the shells (methods run: r²SCAN+rVV10) used 23 vCPU-minutes.", "Of these, the runs added for the analysis of the band edges (methods run: r²SCAN+rVV10) used 16 vCPU-minutes.", "A calculation may also rest on runs that weren't added for it."]}}